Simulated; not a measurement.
{"formula": "CuBr", "space_group": "F-43m", "property": "the optical frequencies, with the atoms that move in each", "method": {"name": "lattice dynamics at Γ, starting from the crystal as relaxed in optB88-vdW", "program": "VASP 6.6.1", "run_in": "optB88-vdW", "as_run": ["VASP calculated the vibrations at Γ from displacements in optB88-vdW, for the relaxed crystal."], "in_general": "The harmonic frequencies at the zone centre of the primitive cell are calculated in the ground state's own method and magnetic order, for a metal or an insulator. They leave out the longitudinal shift, anharmonicity and the rest of the zone, so they can't show that a crystal is stable. Against 15 or more crystals' measurements, r²SCAN's and HSE06's highest frequency was typically 2 or 3% off, more if soft. Our DFT code gives the force constants, or VASP the forces on displaced atoms, from which our own scripts take them. The scripts impose the crystal's symmetry and the acoustic sum rule, and find the modes."}, "notes": ["VASP calculated the vibrations at Γ from displacements in optB88-vdW, for the relaxed crystal."], "structure": {"cell": {"a": 5.709}, "sites": [["Cu", "4a", 0, 0, 0], ["Br", "4c", 0.25, 0.25, 0.25]], "relaxed_in": "optB88-vdW", "starting_structure": "a measured one from the Crystallography Open Database"}, "values": {"lowest_optical_vibration_at_Γ_in_cm⁻¹": 126, "highest_vibration_at_Γ_without_the_longitudinal_shift_in_cm⁻¹": 126}, "notes_on_the_results": {"notes": ["Optical vibrations at Γ in cm⁻¹: 126 (×3). Its kinetic energy is 56% Cu and 44% Br. In a polar crystal these are the transverse frequencies.", "Each element's frequency in cm⁻¹, if one of its atoms moved in every primitive cell, all in step, with the other atoms held, as a root mean square over sites and directions: Cu 94 and Br 84. The root mean square of all the frequencies at Γ, with the three acoustic ones as zero, is 89 cm⁻¹."]}, "run_times": {"this_calculation": ["VASP, optB88-vdW forces in one displaced cell for Γ phonons, 2 runs (2 atoms, 9×9×9 k-mesh): 35 to 37 s each on 16 vCPUs (AMD EPYC)."]}}